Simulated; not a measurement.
{"formula": "Sc6FeS2", "space_group": "P-62m", "property": "magnetocrystalline anisotropy and orbital moments", "method": {"name": "r²SCAN with spin–orbit coupling, in the projected form, by second variation, summed by tetrahedra", "program": "dft", "known_error": "On 20 ferromagnetic metals in our tests, given their measured structures and orders, it had the measured easy direction for 16 and the anisotropy constant within a factor of two for 10, but another order can reverse its sign. r²SCAN has no unique form for spins that can tilt. On 60 random magnets with small cells, in the DFT code but with smearing, older PAW data and coarser k-meshes, the spin–orbit part in its multicollinear form, which we trust less, differed from the projected form's by a median of 21%, and had the other sign for 6. In the projected form, second variation came within 10% of self-consistent runs for 56 of the 58 of those that had both."}, "notes": ["The anisotropy is for 0 K, and includes the dipolar energy. We haven't tested the orbital moments against measurements.", "An element's sites are numbered as they come in the structure.", "The remaining notes are on the crystal's structure and ground state.", "r²SCAN can give a metal moments that are too large, or that the real one lacks, and can choose the wrong order."], "values": {"anisotropy_constant_MJ_per_m3": -0.14, "anisotropy_energy_meV_per_magnetic_atom": -0.14, "easy_plane_at_right_angles_to": "c", "direction_is_clear_of_the_k_point_error": true, "spin_magnetisation_T": 0.12, "orbital_moments_μB": {"spins along c": {"Sc1": 0.002, "Fe": 0.041}, "spins along a": {"Sc1": -0.003, "Fe": 0.036}}}, "structure": {"cell": {"a": 7.241, "c": 3.7}, "sites": [["Sc", "3f", 0.4047, 0, 0], ["Sc", "3g", 0.7502, 0, 0.5], ["Fe", "1a", 0, 0, 0], ["S", "2d", "1/3", "2/3", 0.5]], "relaxed_in": "r²SCAN", "starting_structure": "a calculated one from the Alexandria database"}, "ground_state": {"method": "r²SCAN", "program": "dft", "energy_above_hull_meV_per_atom": 154, "magnetic_order": "ferromagnetic"}, "notes_on_the_results": {"notes": ["Spin–orbit coupling is added to the collinear state by second variation. In r²SCAN the spin moments within atomic spheres are Sc1 0.06, Sc2 −0.12, Fe 2.14 μB.", "The spins lie in the plane at right angles to c. Along c they cost 0.142 meV per magnetic atom more, so K = −0.135 MJ/m³, to within about 0.021 from the k-points and how they are summed.", "In meV per magnetic atom, the energy along a less that along c is made of −0.096 from spin–orbit coupling in second variation with smearing, −0.045 from removing the smearing and −0.002 from the dipolar fields between the atoms (without a sample's shape). Half the change in each element's spin–orbit energy is Sc +0.012, Fe −0.104, S +0.000. That splits what two elements cause together equally between them, and would add up to the first part if second order were exact.", "Orbital moments are means over a site's atoms, projected on orthogonalised (Löwdin) atomic orbitals, in second variation, and positive where parallel to the atom's spin.", "The anisotropy field 2|K|/M would be 2.77 T, but no field, magnetic hardness or energy product is given as a value where μ₀M is under 0.2 T.", "The dipolar part is summed over the spin density of the run without spin–orbit coupling. It leaves out each atom's field on itself, taking an atom to be all the points that lie nearest to it. With touching spheres as the atoms, it would be −0.003 meV per magnetic atom, in place of −0.002.", "In its projected form, r²SCAN sees the spin density only along the direction that is being tested, so a tilt of the spins away from that direction has no exchange field.", "The finest k-mesh has 2,000 points. The directions' energies are summed on it by tetrahedra, which have no smearing but converge more slowly with the k-mesh. The density, the spin and orbital moments and the elements' shares have a Gaussian smearing of 0.1 eV. The PAW data and the cutoff, of 561 eV, are the defaults of the DFT code."]}, "run_times": {"this_property": ["r²SCAN single point (9 atoms, 250 k-points, spin-polarised): 40 s on 4 vCPUs (Intel Xeon).", "NumPy and SciPy, dipolar sum over the spin density: 12 s on 4 vCPUs (Intel Xeon).", "r²SCAN single point with force-theorem magnetic anisotropy, continued from the converged state (9 atoms, 250 k-points, 2,000-point k-mesh for the non-self-consistent bands, spin-polarised): 3.9 min on 4 vCPUs (Intel Xeon).", "Together these used 19 vCPU-minutes."]}}